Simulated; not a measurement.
{"guest": "Si", "face": "Mo(100)", "about": "Si on the face and between the atoms under it. That bears on whether it gathers at the face of a growing film of Mo, or is buried in it.", "coverage": "1 Si atom in the cell, or 1.3 on each nm²", "method": "Plane-wave PAW DFT in VASP 6.6.1, with its usual datasets at 450 eV. rev-vdW-DF2 made the structures, from the proposals of the learned potential PET-MAD. RPBE, BEEF-vdW and r²SCAN+rVV10 are single points on those, with all lengths scaled to each one's own lattice. The face is an ideal one, in a small cell with no other defect, and energies are electronic unless they say otherwise. The slab is Mo56, 9.3 Å thick with its lowest 16 atoms held, in a cell of 0.79 nm² by 22.9 Å. Its k-mesh is 3×3 for structures and 4×4 shifted for energies, which are extrapolated from a Gaussian smearing of 0.2 eV, and have a dipole correction. The slab's runs have no spin, and each state was tested for a magnet from one start in rev-vdW-DF2. Against rev-vdW-DF2's, lengths are +0.9% in RPBE, +0.6% in BEEF-vdW, +0.0% in r²SCAN+rVV10. A depth is measured from the surface that a ball of radius 4 Å traces as it rolls over the film's nuclei. An atom is on the face where that is negative, shallow down to 2.15 Å, and deep from there to 4.3 Å.", "search": "PET-MAD relaxed 111 starts of the atom, on the face and under it, and found 3 minima that leave the other atoms on their sites. DFT relaxed the lowest few of each zone, and also started in up to three shallow holes where PET-MAD has no minimum. A zone's state is the lowest that ended there. Any structure in which whole planes of the film had slid was set aside, even if lower, since these values are for the unfaulted film. PET-MAD then tried 66 bands between near minima, and 48 pushes of the atom. A top is the highest saddle that DFT converged on the lowest route that was found between two states, and was followed down on both sides. A route may begin at any site on the face whose depth is less than −0.8 Å, since moves along the face are taken to be easier. A lower state or route may exist, and a hop this near the face needn't have the bulk's barrier. Last, as a test, each buried state with a film atom over 0.6 Å off its clean site was shaken at random, by about 0.08 Å an atom, and relaxed again. One such shake can miss an unstable state.", "known_errors": ["Our check against measurements, mostly quoted ones, had only lone atoms in pure metals, with no halogen and only two on a lattice site. It added the interstitials' zero-point energies. For the deepest H's energy against the enthalpy of solution in the bulk, in 14 cases (H), rev-vdW-DF2 was off by a mean 0.11 eV (24% of their mean size), and by 21% in the changes between them, which met our mark. The first figure is 42% in RPBE, 52% in BEEF-vdW and 23% in r²SCAN+rVV10. For the face's state against the deepest, beside the enthalpy of segregation, in 15 cases (C, S, Si and H), rev-vdW-DF2 was off by a mean 0.29 eV (23% of their mean size), and by 56% in the changes between them, which missed our mark. The first figure is 25% in RPBE, 25% in BEEF-vdW and 30% in r²SCAN+rVV10. Those on a lattice site were off by 0.70 eV (50%) and 0.75 eV (79%), against measurements that we had marked beforehand as weak.", "For the barriers against measured ones, most of which are of diffusion in the bulk and were set beside the inner hop's, in 15 cases (C, H, N and O), rev-vdW-DF2 was off by a mean 0.24 eV (18% of their mean size), and by 34% in the changes between them, which missed our mark. The first figure is 17% in RPBE, 19% in BEEF-vdW and 19% in r²SCAN+rVV10.", "In random samples, the differences between a case's states and tops moved by a mean 0.01 eV (1% of their mean size) and at most 0.10 eV, in 174 cases, with two more k-points each way in rev-vdW-DF2. Lone atoms' formation energies then moved by a mean 0.01 eV (1% of their mean size) and at most 0.14 eV, in 171 cases. The Bader charges' grid wasn't tested.", "Our DFT code, a second code with its own datasets, differed on the energies between states and tops by a mean 0.02 eV (1% of their mean size) and at most 0.14 eV, in 122 cases, and in r²SCAN+rVV10 by a mean 0.02 eV (1% of their mean size) and at most 0.15 eV, in 122 cases. It didn't repeat the formation energies.", "On lattice sites, a larger slab moved those differences in rev-vdW-DF2 by a mean 0.11 eV (13% of their mean size) and at most 0.53 eV, in 18 cases, and the formation energies by a mean 0.09 eV (5% of their mean size) and at most 0.59 eV, in 20 cases.", "Between the atoms, a larger slab moved those differences in rev-vdW-DF2 by a mean 0.08 eV (4% of their mean size) and at most 0.37 eV, in 9 cases, and the formation energies by a mean 0.05 eV (4% of their mean size) and at most 0.20 eV, in 9 cases.", "With three times the starts, on the same potential, 1 of 119 states and 1 of 15 tops were new or over 0.05 eV lower."], "states": {"on the face": {"formation_energy_eV": {"from": "solid Si", "rev-vdW-DF2": -1.97, "RPBE": -1.91, "BEEF-vdW": -1.9, "r²SCAN+rVV10": -2.01, "range": "0.11 eV, 6% of their mean size", "signs": "agree"}, "in_rev-vdW-DF2": {"depth_Å": -1.87, "height_over_the_clean_face's_outermost_atoms_Å": 1.2, "nearest_neighbours_Å": {"Mo": [2.54, 2.54, 2.54, 2.54, 2.65]}, "bader_charge_e": -0.46, "largest_move_of_a_film_atom_Å": 0.31, "strain_energy_of_the_film_without_its_guests_on_the_structures_mesh_eV": 0.28, "wavenumbers_cm-1": "282 286 303", "it_and_its_neighbours_Å": "Si 0.00 0.00 1.20; Mo 2.25 0.00 0.02; Mo 0.00 2.25 0.02; Mo 0.00 -2.25 0.02; Mo -2.25 0.00 0.02; Mo 0.00 0.00 -1.46"}}, "shallow": "No minimum was found that leaves the other atoms on their sites. DFT's starts there ended 3 on the face and 1 with one of the film's atoms moved by over 1.5 Å. The lowest structure at that depth, with one of the film's atoms moved by over 1.5 Å, lies +2.33 eV from the state on the face, in rev-vdW-DF2 on the structures' mesh.", "deep": {"formation_energy_eV": {"from": "solid Si", "rev-vdW-DF2": 5.24, "RPBE": 5.02, "BEEF-vdW": 5.05, "r²SCAN+rVV10": 5.44, "range": "0.42 eV, 8% of their mean size", "signs": "agree"}, "energy_over_that_on_the_face_eV": {"rev-vdW-DF2": 7.21, "RPBE": 6.93, "BEEF-vdW": 6.95, "r²SCAN+rVV10": 7.46, "range": "0.53 eV, 7% of their mean size", "signs": "agree"}, "in_rev-vdW-DF2": {"depth_Å": 4.18, "height_over_the_clean_face's_outermost_atoms_Å": -4.48, "nearest_neighbours_Å": {"Mo": [2.18, 2.18, 2.36, 2.36, 2.38, 2.39]}, "bader_charge_e": 0.03, "largest_move_of_a_film_atom_Å": 0.61, "strain_energy_of_the_film_without_its_guests_on_the_structures_mesh_eV": 4.59, "wavenumbers_cm-1": "380 404 614", "it_and_its_neighbours_Å": "Si 0.00 0.00 -4.48; Mo 1.54 -1.54 -4.53; Mo -1.54 1.54 -4.53; Mo -1.18 -1.16 -2.80; Mo 1.18 1.16 -2.80; Mo -1.15 -1.15 -6.23; Mo 1.15 1.15 -6.23"}}}, "barriers": {"rates": "By transition-state theory for one atom, at kT/h over the highest in free energy of the top and the two states, with no tunnelling or count of equivalent paths. Only that atom vibrates, harmonically and as in rev-vdW-DF2, with modes under 50 cm⁻¹ raised to that. At a top it has the two modes across its own motion.", "°C": [200, 300, 400], "from the face to the deep state": {"route": "PET-MAD's route has 7 saddles, of which DFT tried the highest 3. DFT tried the tops of 2 routes.", "inward": {"barrier_eV": {"rev-vdW-DF2": 7.53, "RPBE": 7.25, "BEEF-vdW": 7.29, "r²SCAN+rVV10": 7.88, "range": "0.63 eV, 8% of their mean size"}, "rev-vdW-DF2_zero_point_change_to_the_top_eV": 0.0, "rev-vdW-DF2_prefactor_at_300_°C_per_s": "4.0e+12", "log10_rate_constant_per_s": {"rev-vdW-DF2": [-67.6, -53.6, -43.8], "RPBE": [-64.6, -51.2, -41.7], "BEEF-vdW": [-65.0, -51.5, -41.9], "r²SCAN+rVV10": [-71.3, -56.7, -46.4], "range": [6.7, 5.5, 4.7]}}, "outward": {"no_single_barrier_or_rate": "In rev-vdW-DF2 on the structures' mesh, the route passes a minimum 5.56 eV under this state, at a depth of 2.8 Å, from which it has to climb 5.86 eV. That minimum would hold the atom, and the top's height wouldn't give the time that this way takes.", "top_over_this_state_eV": {"rev-vdW-DF2": 0.33, "RPBE": 0.33, "BEEF-vdW": 0.34, "r²SCAN+rVV10": 0.42, "range": "0.09 eV, 25% of their mean size"}}, "top_in_rev-vdW-DF2": {"depth_Å": 4.4, "height_over_the_clean_face's_outermost_atoms_Å": -4.68, "nearest_neighbours_Å": {"Mo": [2.19, 2.24, 2.32, 2.34, 2.51]}, "bader_charge_e": 0.08, "largest_move_of_a_film_atom_Å": 0.99, "strain_energy_of_the_film_without_its_guests_on_the_structures_mesh_eV": 5.52, "wavenumbers_cm-1": "330 517", "it_and_its_neighbours_Å": "Si 0.00 0.00 -4.68; Mo -0.77 1.99 -4.17; Mo -0.53 -1.28 -6.45; Mo 1.95 -1.24 -4.51; Mo -0.53 -1.04 -2.65; Mo 1.69 1.16 -6.13"}, "minima_on_its_two_sides_in_rev-vdW-DF2": {"outer": {"is": "with one of the film's atoms moved by over 1.5 Å", "depth_Å": 4.74, "eV_against_the_top_on_the_structures_mesh": -5.49}, "inner": {"is": "with one of the film's atoms moved by over 1.5 Å", "depth_Å": 2.75, "eV_against_the_top_on_the_structures_mesh": -5.86}}}}, "doubts": ["Some of these results are doubtful; see the notes after them."], "notes_on_the_results": {"doubts": ["The deep state isn't the lowest that was found. A structure with one of the film's atoms moved by over 1.5 Å lies 5.56 eV lower, in rev-vdW-DF2 on the structures' mesh, and such structures weren't sought for themselves.", "The top before the deep state isn't on PET-MAD's lowest route, which gave none in DFT, so it may be too high. The search hadn't ended after 165 DFT calculations."]}, "run_times": ["rev-vdW-DF2 single points on a crystal at several volumes in VASP, 2 runs (1 to 2 atoms): 353 to 395 s each on 16 vCPUs (AMD EPYC).", "RPBE single points on a crystal at several volumes in VASP, 2 runs (1 to 2 atoms): 23 to 25 s each on 16 vCPUs (AMD EPYC).", "BEEF-vdW single points on a crystal at several volumes in VASP, 2 runs (1 to 2 atoms): 395 to 420 s each on 16 vCPUs (AMD EPYC).", "r²SCAN+rVV10 single points on a crystal at several volumes in VASP, 2 runs (1 to 2 atoms): 94 to 367 s each on 16 vCPUs (AMD EPYC).", "a search with the learned potential PET-MAD, 5 runs (56 to 57 atoms): 21 to 4,792 s each on 16 vCPUs (AMD EPYC, Intel Xeon).", "rev-vdW-DF2 relaxation of a slab in VASP, with the learned potential PET-MAD choosing the steps, 14 runs (56 to 57 atoms): 684 to 7,850 s each on 16 vCPUs (AMD EPYC, Intel Xeon).", "rev-vdW-DF2 single point on a slab in VASP, with Bader's charges by critic2, 4 runs (56 to 57 atoms): 756 to 1,481 s each on 16 vCPUs (AMD EPYC).", "RPBE, BEEF-vdW and r²SCAN+rVV10 single points on a slab in VASP, 4 runs (56 to 57 atoms): 3,791 to 3,944 s each on 16 vCPUs (AMD EPYC, Intel Xeon).", "rev-vdW-DF2 test for spin in VASP (56 atoms): 5,127 s on 16 vCPUs (AMD EPYC).", "rev-vdW-DF2 test for spin, force constants of a guest, and single point without it in VASP, 3 runs (57 atoms): 3,091 to 18,249 s each on 16 vCPUs (AMD EPYC, Intel Xeon).", "rev-vdW-DF2 search for a saddle in VASP, with the learned potential PET-MAD choosing the steps, 4 runs (57 atoms): 3,488 to 5,427 s each on 16 vCPUs (AMD EPYC).", "rev-vdW-DF2 relaxations from a saddle's two sides in VASP, with the learned potential PET-MAD choosing the steps, 2 runs (57 atoms): 4,332 to 14,525 s each on 16 vCPUs (AMD EPYC).", "rev-vdW-DF2 band between two minima in VASP, with the learned potential PET-MAD choosing the steps, 2 runs (57 atoms): 26,687 to 28,957 s each on 32 vCPUs (AMD EPYC)."]}